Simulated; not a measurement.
{"formula": "Sr2ZnGeN", "space_group": "P2_1/m", "property": "a calculation that gave no result", "of": {"calculation": "the spins' linear response", "settings": {"transition": "Curie", "functional": "r2SCAN"}}, "method": {"name": "the spins' linear response, for the crystal as relaxed in r²SCAN", "program": "dft"}, "caution": "The crystal's structure or ground state is in some doubt; see the notes after the results.", "structure": {"cell": {"a": 7.159, "b": 3.818, "c": 9, "beta": 108.99}, "sites": [["Sr", "2e", 0.1841, 0.25, 0.3726], ["Sr", "2e", 0.1972, 0.25, 0.9689], ["Zn", "2e", 0.5437, 0.25, 0.7543], ["Ge", "2e", 0.6918, 0.25, 0.3018], ["N", "2e", 0.8249, 0.25, 0.8303]], "relaxed_in": "r²SCAN", "starting_structure": "a calculated one from the Alexandria database"}, "ground_state": {"method": "r²SCAN", "program": "dft", "energy_above_hull_meV_per_atom": 53, "magnetic_order": "ferromagnetic", "kind_of_order_is_decided_in_this_method": false}, "notes_on_the_results": {"notes": ["The calculation in r²SCAN gave no ordering temperature. In this calculation the moments die, so there is nothing to couple.", "The remaining notes are on the crystal's structure and ground state.", "The magnetic order is undecided, since a rougher run with opposed spins, which are slight within the atomic spheres, ended near or below parallel spins and wasn't followed up. DFT often gives a metal weak moments that the real one lacks, so this one's may not be real."]}, "run_times": {"this_calculation": ["r²SCAN single point (10 atoms, 60 k-points, spin-polarised, light settings): 15 s on 4 vCPUs (AMD EPYC)."]}}